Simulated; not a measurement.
{"formula": "LaVF5", "space_group": "C2/c", "property": "electronic permittivity and Born charges", "method": {"name": "HSE06 perturbation theory, with the ions held, on the structure from r²SCAN+U (U = 1 eV on V), in its magnetic order", "program": "dft", "known_error": "In our tests of HSE06 on 15 magnetic insulators, beside four in which it gave no value or didn't finish, the electronic permittivity was typically 6% from the measured one, and no crystal's mean error was much over 10%, except in two compounds of Eu, whose values were 20 and 51% too high."}, "notes": ["The indices and the reflectance, at normal incidence, hold well below the gap and above the vibrations, and the polarisability is by Clausius and Mossotti's relation. A single permittivity is a mean over directions, and the single index and the reflectance follow from the mean electronic permittivity. The principal indices are listed lowest first, and the birefringence is their spread.", "Tensors have x along a and y in the plane of a and b, and a Born tensor is that of the atom at its site's listed position, with a row for each direction of the field. An element's sites are numbered in the structure's order.", "The structure's stability wasn't tested in HSE06.", "The remaining notes are on the crystal's structure and ground state.", "In our tests on five chlorides and bromides, the gap in r²SCAN with a U was up to 1.5 eV too narrow. We have tested no fluoride, whose gap may be several eV too narrow.", "r²SCAN+U can choose the wrong magnetic order, or give one to a crystal that really has none."], "caution": "The crystal's structure or ground state is in some doubt; see the notes after the results.", "structure": {"cell": {"a": 9.493, "b": 6.835, "c": 8.022, "beta": 115}, "sites": [["La", "4e", 0, 0.4455, 0.25], ["V", "4a", 0, 0, 0], ["F", "4e", 0, 0.091, 0.25], ["F", "8f", 0.0086, 0.3053, 0.969], ["F", "8f", 0.2371, 0.0226, 0.6209]], "relaxed_in": "r²SCAN+U (U = 1 eV on V)", "starting_structure": "a calculated one from the Alexandria database"}, "values": {"electronic_permittivity": 2.2, "refractive_index": 1.48, "principal_refractive_indices": [1.471, 1.474, 1.509], "birefringence": 0.038, "reflectance_below_the_gap": 0.038, "electronic_polarisability_Å3_per_formula_unit": 8.06, "electronic_permittivity_tensor": [[2.26, 0, 0.04], [0, 2.16, 0], [0.04, 0, 2.19]], "born_charges_e": [{"site": "La", "mean": 3.87, "tensor": [[4.08, 0, 0.08], [0, 3.62, 0], [0.09, 0, 3.93]]}, {"site": "V", "mean": 2.15, "tensor": [[2.23, -0.19, 0.14], [-0.2, 2.19, 0.26], [0.13, 0.18, 2.02]]}, {"site": "F1", "mean": -1.14, "tensor": [[-0.72, 0, 0.39], [0, -1.31, 0], [0.4, 0, -1.39]]}, {"site": "F2", "mean": -1.22, "tensor": [[-0.74, -0.11, 0.36], [-0.09, -1.6, 0.2], [0.36, 0.21, -1.34]]}, {"site": "F3", "mean": -1.22, "tensor": [[-2.06, -0.16, -0.66], [-0.13, -0.65, -0.03], [-0.67, -0.05, -0.94]]}]}, "ground_state": {"method": "r²SCAN+U", "program": "dft", "energy_above_hull_meV_per_atom": 103, "magnetic_order": "ferromagnetic", "kind_of_order_is_decided_in_this_method": false}, "notes_on_the_results": {"notes": ["The remaining notes are on the crystal's structure and ground state.", "The magnetic order is undecided, since the lowest states are too close to rank with confidence."]}, "run_times": {"this_property": ["HSE06 single point (14 atoms, 18 k-points, spin-polarised): 10 s on 16 vCPUs (AMD EPYC).", "HSE06 DFPT permittivity and Born charges with their ground state (14 atoms, 18 k-points, further k-points of its own for the field's response, spin-polarised): 5.2 min on 32 vCPUs (Intel Xeon).", "Together these used 2.8 vCPU-hours."]}}